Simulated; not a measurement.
{"formula": "Nb12Sn3Bi", "space_group": "Pmmm", "property": "Mössbauer parameters", "of": {"nucleus": "119Sn"}, "method": {"name": "r²SCAN", "program": "dft", "known_error": "In our tests its isomer shifts missed 27 measured ones by 0.12 mm/s on average, and its splittings were typically a quarter off, and too large for tin(II)."}, "notes": ["The parameters are for atoms at rest. Velocities are for the γ ray of 23.87 keV. The splitting has the sign of eQVzz, for the excited level's tabulated quadrupole moment Q of −132 mb (Stone, IAEA, INDC(NDS)-0833, 2021). A site's number counts its element's sites in the structure's order.", "The isomer shift is against CaSnO₃ or SnO₂, from the density at the nucleus by a straight line that is fitted to the measured shifts of 27 sites. How well it ranks similar crystals hasn't been tested.", "Spin–orbit coupling is left out, which can move the gradients at and beside Sn and Bi. In our tests it moved some heavy elements' by next to nothing, and Bi's in Bi₂Se₃ by over half."], "structure": {"cell": {"a": 5.344, "b": 5.299, "c": 10.621}, "sites": [["Nb", "2m", 0, 0.2561, 0], ["Nb", "2n", 0, 0.2471, 0.5], ["Nb", "2s", 0.5, 0, 0.1265], ["Nb", "2s", 0.5, 0, 0.3713], ["Nb", "4x", 0.2491, 0.5, 0.2466], ["Sn", "1f", 0.5, 0.5, 0], ["Sn", "2q", 0, 0, 0.2496], ["Bi", "1h", 0.5, 0.5, 0.5]], "relaxed_in": "r²SCAN", "starting_structure": "a guess, made by putting other elements into another crystal's structure, and relaxing or resizing it with learned potentials"}, "values": {"sites": {"Sn1": {"isomer_shift_mm_per_s": 1.39, "quadrupole_splitting_mm_per_s": 0.14, "Vzz_1e21_V_per_m2": -1.71, "asymmetry": 0.22, "Vzz_axis": "along c"}, "Sn2": {"isomer_shift_mm_per_s": 1.38, "quadrupole_splitting_mm_per_s": -0.05, "Vzz_1e21_V_per_m2": 0.53, "asymmetry": 0.78, "Vzz_axis": "along a"}}, "mean_isomer_shift_mm_per_s": 1.38}, "ground_state": {"method": "r²SCAN", "program": "dft", "energy_above_hull_meV_per_atom": 0, "magnetic_order": "none"}, "notes_on_the_results": {"notes": ["By Löwdin's projections, Sn1's valence shell holds 1.18 s and 3.02 p electrons, of which the p orbital along the axis of Vzz holds 1.01 electrons, and the two across it 1.00 each on average; Sn2's valence shell holds 1.19 s and 3.01 p electrons, of which the p orbital along the axis of Vzz holds 1.00 electrons, and the two across it 1.01 each on average. These counts move charge from anions to cations, so they compare only between sites with like neighbours, and to about 0.03 electron. In our tests an imbalance of under 0.2 electron followed the gradient poorly. In a few test crystals an s electron was worth about +3.6 mm/s of shift, and a p electron −0.4."]}, "run_times": {"this_property": ["r²SCAN single point with electric field gradients, 2 runs (16 atoms): 20 s (294 k-points) and 33 s (648 k-points) on 16 vCPUs (Intel Xeon).", "r²SCAN single point (16 atoms, 294 k-points): 11 s on 16 vCPUs (AMD EPYC).", "Together these used 17 vCPU-minutes."]}}